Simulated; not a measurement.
{"formula": "Ca4GeN4", "space_group": "P-1", "property": "infrared spectrum", "method": {"name": "r²SCAN, from the harmonic vibrations at Γ and the Born charges", "program": "dft", "known_error": "In our tests of r²SCAN on 200 measured infrared and Raman lines of 41 crystals, half of the frequencies were within 1.6% and nine in ten within 7%, soft ones worst, but no intensity was compared with a measurement."}, "notes": ["By symmetry, the optical modes are 27Ag, seen in Raman spectra alone; and 24Au, seen in infrared spectra alone.", "Only a few kinds of bond are examined in naming a mode's motion, so it may also stretch others.", "The lines are at their harmonic, transverse frequencies. Stability away from Γ wasn't calculated. Intensities are areas, averaged over directions and for a mole of the formula as it's written. A relative one has the largest as 100, and is null where symmetry forbids the line. Only the main shares of the kinetic energy are given.", "The remaining notes are on the crystal's structure and ground state.", "The gap in r²SCAN is typically 20 to 30% too narrow, by our tests."], "caution": "Some of these results are doubtful; see the notes after them.", "structure": {"cell": {"a": 5.884, "b": 6.026, "c": 8.759, "alpha": 71.83, "beta": 80.01, "gamma": 68.28}, "sites": [["Ca", "2i", 0.2183, 0.4362, 0.3299], ["Ca", "2i", 0.2328, 0.9558, 0.1095], ["Ca", "2i", 0.2676, 0.7813, 0.5197], ["Ca", "2i", 0.2719, 0.5088, 0.9317], ["Ge", "2i", 0.279, 0.1535, 0.7478], ["N", "2i", 0.0233, 0.2923, 0.8944], ["N", "2i", 0.1008, 0.1718, 0.5815], ["N", "2i", 0.4721, 0.3666, 0.6937], ["N", "2i", 0.4867, 0.8296, 0.855]], "relaxed_in": "r²SCAN", "starting_structure": "a calculated one from the Open Quantum Materials Database"}, "values": {"infrared_active_lines": 24, "strongest_line_cm-1": 400, "its_intensity_km_per_mol": 1091, "total_intensity_km_per_mol": 9357, "highest_polar_longitudinal_frequency_cm-1": 692, "lines": [{"frequency_cm-1": 114, "symmetry": "Ag", "relative_intensity": null, "raman_active": true, "kinetic_energy": "Ca 85%"}, {"frequency_cm-1": 118, "symmetry": "Au", "relative_intensity": 3, "raman_active": false, "kinetic_energy": "Ca 94%"}, {"frequency_cm-1": 130, "symmetry": "Ag", "relative_intensity": null, "raman_active": true, "kinetic_energy": "Ca 88%"}, {"frequency_cm-1": 141, "symmetry": "Au", "relative_intensity": 5, "raman_active": false, "kinetic_energy": "Ca 90%"}, {"frequency_cm-1": 152, "symmetry": "Ag", "relative_intensity": null, "raman_active": true, "kinetic_energy": "Ca 66%, Ge 21%"}, {"frequency_cm-1": 157, "symmetry": "Ag", "relative_intensity": null, "raman_active": true, "kinetic_energy": "Ge 46%, Ca 37%, N 17%", "motion": "shifts GeN₄ groups"}, {"frequency_cm-1": 167, "symmetry": "Ag", "relative_intensity": null, "raman_active": true, "kinetic_energy": "Ge 59%, Ca 24%, N 17%", "motion": "shifts GeN₄ groups"}, {"frequency_cm-1": 170, "symmetry": "Au", "relative_intensity": 7, "raman_active": false, "kinetic_energy": "Ca 83%"}, {"frequency_cm-1": 182, "symmetry": "Au", "relative_intensity": 39, "raman_active": false, "kinetic_energy": "Ca 63%, N 24%"}, {"frequency_cm-1": 183, "symmetry": "Ag", "relative_intensity": null, "raman_active": true, "kinetic_energy": "Ca 91%"}, {"frequency_cm-1": 189, "symmetry": "Au", "relative_intensity": 8, "raman_active": false, "kinetic_energy": "Ca 89%"}, {"frequency_cm-1": 195, "symmetry": "Au", "relative_intensity": 14, "raman_active": false, "kinetic_energy": "Ca 60%, N 21%, Ge 19%"}, {"frequency_cm-1": 199, "symmetry": "Ag", "relative_intensity": null, "raman_active": true, "kinetic_energy": "Ca 60%, Ge 32%"}, {"frequency_cm-1": 205, "symmetry": "Ag", "relative_intensity": null, "raman_active": true, "kinetic_energy": "Ca 91%"}, {"frequency_cm-1": 215, "symmetry": "Au", "relative_intensity": 35, "raman_active": false, "kinetic_energy": "Ca 72%"}, {"frequency_cm-1": 219, "symmetry": "Ag", "relative_intensity": null, "raman_active": true, "kinetic_energy": "Ca 50%, N 27%, Ge 23%"}, {"frequency_cm-1": 233, "symmetry": "Ag", "relative_intensity": null, "raman_active": true, "kinetic_energy": "Ca 86%"}, {"frequency_cm-1": 234, "symmetry": "Au", "relative_intensity": 13, "raman_active": false, "kinetic_energy": "Ca 62%, N 30%"}, {"frequency_cm-1": 238, "symmetry": "Au", "relative_intensity": 13, "raman_active": false, "kinetic_energy": "Ca 69%, Ge 19%"}, {"frequency_cm-1": 242, "symmetry": "Ag", "relative_intensity": null, "raman_active": true, "kinetic_energy": "Ca 88%"}, {"frequency_cm-1": 260, "symmetry": "Au", "relative_intensity": 38, "raman_active": false, "kinetic_energy": "Ca 61%, Ge 26%"}, {"frequency_cm-1": 261, "symmetry": "Ag", "relative_intensity": null, "raman_active": true, "kinetic_energy": "Ca 65%, N 30%"}, {"frequency_cm-1": 264, "symmetry": "Au", "relative_intensity": 7, "raman_active": false, "kinetic_energy": "Ca 80%"}, {"frequency_cm-1": 286, "symmetry": "Ag", "relative_intensity": null, "raman_active": true, "kinetic_energy": "Ca 77%, N 20%"}, {"frequency_cm-1": 292, "symmetry": "Ag", "relative_intensity": null, "raman_active": true, "kinetic_energy": "Ca 68%, N 26%"}, {"frequency_cm-1": 294, "symmetry": "Au", "relative_intensity": 5, "raman_active": false, "kinetic_energy": "Ca 48%, N 48%"}, {"frequency_cm-1": 305, "symmetry": "Ag", "relative_intensity": null, "raman_active": true, "kinetic_energy": "Ca 69%, N 30%"}, {"frequency_cm-1": 310, "symmetry": "Au", "relative_intensity": 12, "raman_active": false, "kinetic_energy": "N 58%, Ca 28%"}, {"frequency_cm-1": 317, "symmetry": "Ag", "relative_intensity": null, "raman_active": true, "kinetic_energy": "Ca 52%, N 44%"}, {"frequency_cm-1": 336, "symmetry": "Au", "relative_intensity": 18, "raman_active": false, "kinetic_energy": "Ca 63%, N 31%"}, {"frequency_cm-1": 339, "symmetry": "Ag", "relative_intensity": null, "raman_active": true, "kinetic_energy": "N 59%, Ca 32%"}, {"frequency_cm-1": 345, "symmetry": "Au", "relative_intensity": 19, "raman_active": false, "kinetic_energy": "N 60%, Ca 33%"}, {"frequency_cm-1": 351, "symmetry": "Ag", "relative_intensity": null, "raman_active": true, "kinetic_energy": "N 54%, Ca 42%"}, {"frequency_cm-1": 379, "symmetry": "Au", "relative_intensity": 93, "raman_active": false, "kinetic_energy": "N 78%", "motion": "bends GeN₄ groups"}, {"frequency_cm-1": 395, "symmetry": "Ag", "relative_intensity": null, "raman_active": true, "kinetic_energy": "N 81%", "motion": "bends GeN₄ groups"}, {"frequency_cm-1": 400, "symmetry": "Au", "relative_intensity": 100, "raman_active": false, "kinetic_energy": "N 81%", "motion": "bends GeN₄ groups"}, {"frequency_cm-1": 406, "symmetry": "Au", "relative_intensity": 96, "raman_active": false, "kinetic_energy": "N 76%", "motion": "bends GeN₄ groups"}, {"frequency_cm-1": 413, "symmetry": "Ag", "relative_intensity": null, "raman_active": true, "kinetic_energy": "N 90%", "motion": "bends GeN₄ groups"}, {"frequency_cm-1": 434, "symmetry": "Ag", "relative_intensity": null, "raman_active": true, "kinetic_energy": "N 85%", "motion": "bends GeN₄ groups"}, {"frequency_cm-1": 454, "symmetry": "Au", "relative_intensity": 69, "raman_active": false, "kinetic_energy": "N 88%", "motion": "bends GeN₄ groups"}, {"frequency_cm-1": 456, "symmetry": "Ag", "relative_intensity": null, "raman_active": true, "kinetic_energy": "N 89%", "motion": "bends GeN₄ groups"}, {"frequency_cm-1": 478, "symmetry": "Ag", "relative_intensity": null, "raman_active": true, "kinetic_energy": "N 91%", "motion": "bends GeN₄ groups"}, {"frequency_cm-1": 488, "symmetry": "Au", "relative_intensity": 56, "raman_active": false, "kinetic_energy": "N 94%", "motion": "bends GeN₄ groups"}, {"frequency_cm-1": 534, "symmetry": "Au", "relative_intensity": 82, "raman_active": false, "kinetic_energy": "N 91%", "motion": "stretches Ge–N antisymmetrically"}, {"frequency_cm-1": 551, "symmetry": "Ag", "relative_intensity": null, "raman_active": true, "kinetic_energy": "N 93%", "motion": "stretches Ge–N antisymmetrically"}, {"frequency_cm-1": 556, "symmetry": "Au", "relative_intensity": 67, "raman_active": false, "kinetic_energy": "N 94%", "motion": "stretches Ge–N antisymmetrically"}, {"frequency_cm-1": 580, "symmetry": "Ag", "relative_intensity": null, "raman_active": true, "kinetic_energy": "N 94%", "motion": "stretches Ge–N antisymmetrically"}, {"frequency_cm-1": 598, "symmetry": "Au", "relative_intensity": 54, "raman_active": false, "kinetic_energy": "N 92%", "motion": "stretches Ge–N antisymmetrically"}, {"frequency_cm-1": 631, "symmetry": "Ag", "relative_intensity": null, "raman_active": true, "kinetic_energy": "N 88%", "motion": "stretches Ge–N antisymmetrically"}, {"frequency_cm-1": 662, "symmetry": "Ag", "relative_intensity": null, "raman_active": true, "kinetic_energy": "N 99%", "motion": "stretches Ge–N symmetrically"}, {"frequency_cm-1": 672, "symmetry": "Au", "relative_intensity": 7, "raman_active": false, "kinetic_energy": "N 97%", "motion": "stretches Ge–N symmetrically"}]}, "ground_state": {"method": "r²SCAN", "program": "dft", "energy_above_hull_meV_per_atom": 16, "magnetic_order": "none"}, "notes_on_the_results": {"notes": ["The second strongest line, at 406 cm⁻¹, is 96% as strong as the strongest, so a small error could make them change places.", "The Born charges, as means over directions and each element's atoms, are 2.27 for Ca, 2.75 for Ge and −2.96 for N. A line's dipole needn't follow from the mean Born charges, since their principal values run from 1.81 to 2.66 for Ca and from −3.67 to −2.46 for N.", "The remaining notes are on the crystal's structure and ground state.", "The crystal lies 16 meV per atom above another structure of this formula, one from the Materials Project in space group P2_1/c."]}, "run_times": {"this_property": ["r²SCAN DFPT Γ-point phonons, permittivity and Born charges with their ground state (18 atoms, 60 k-points, further k-points of its own for the field's response): 1.7 min on 16 vCPUs (Intel Xeon)."]}}